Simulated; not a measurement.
{"material": "amorphous B₀.₇La₀.₃O₁.₀₉N₀.₂₇ on GaN", "family": "amorphous insulators on GaN and silicon carbide", "design": {"channel": "GaN", "host": "B", "guest": "La", "share": 0.3, "nitrogen": 0.2}, "what": "one cell of amorphous B₀.₇La₀.₃O₁.₀₉N₀.₂₇", "formula": "La15B35N14O54", "method": "Quenched from the melt with the learned potential PET-MAD, which also gave the vibrations, and relaxed with its cell in r²SCAN (our DFT code). The gap with vibrations is from one snapshot, so its difference from the gap at rest is noisy. A gap is at Γ. It passes over one filled level for every 20 anions, and up to as many empty ones that are spread over fewer than ten atoms. The optical permittivity is from r²SCAN in VASP.", "check_against_measurements": {"summary": "Barriers for holes were compared with 18 photoemission values from three groups, mostly of simple oxides on GaN. A change of insulator within one group's values was 0.63 eV off, against 1.03 eV for predicting no change, but among the metal oxides alone it was hardly better than predicting no change. Barriers for electrons failed the same check (1.6 eV off, no better than no change), and oxynitrides, the interface's own dipole and the other properties are unchecked.", "properties": {"barrier for holes": {"bar": "missed, with an error in a change of 0.63 eV, where 0.5 was allowed and predicting no change gives 1.03", "least_change_taken_as_resolved": "0.65 eV"}}, "failed": {"barrier for electrons": "an error in a change of 1.63 eV, against a bar of 0.50 and 1.60 for predicting no change"}}, "caveats": ["The hybrid's gaps of these glasses can miss those of real films by about 2 eV either way. Silica's is 9.9 eV against a measured 8.9 (Afanas'ev and Stesmans, 2000), and MgO's barriers on GaN are 2.3 eV for holes and 0.1 for electrons, against a measured 1.2 and 2.8 (Supardan and colleagues, 2019)."], "caution": "Some of these results are doubtful; see the notes after them.", "quench_ps": 13.8, "partly_crystallised": false, "density_g_cm3": 3.466, "optical_permittivity_zz": 2.89, "gap_ev": {"r2scan": 4.151, "hse06": 5.165, "dielectric_dependent_pbe0": 6.712, "dielectric_dependent_pbe0_with_vibrations": 6.521}, "cations": {"B": {"anions_around": 2.771, "median_bond_angstrom": 1.386}, "La": {"anions_around": 7.067, "median_bond_angstrom": 2.5}}, "largest_force_left_ev_angstrom": 0.31, "structure_from_learned_potential": {"lattice_angstrom": [[11.916, 0.0, 0.0], [0.0, 11.916, 0.0], [0.0, 0.0, 11.916]], "sites_fractional": [["B", 0.8136, 0.8587, 0.3616], ["O", 0.6366, 0.3848, 0.8161], ["B", 0.6795, 0.3826, 0.1462], ["O", 0.1117, 0.8848, 0.1], ["O", 0.0047, 0.059, 0.2821], ["O", 0.3159, 0.0011, 0.1553], ["O", 0.2495, 0.1386, 0.9748], ["B", 0.4756, 0.6259, 0.2654], ["O", 0.0666, 0.822, 0.5615], ["B", 0.3026, 0.5053, 0.2242], ["N", 0.4029, 0.9337, 0.3221], ["La", 0.1249, 0.558, 0.6071], ["N", 0.0585, 0.0225, 0.4824], ["N", 0.2412, 0.5549, 0.3146], ["La", 0.2777, 0.7911, 0.1698], ["O", 0.9544, 0.1868, 0.4234], ["O", 0.3696, 0.874, 0.8372], ["O", 0.0814, 0.1416, 0.76], ["O", 0.5727, 0.7395, 0.8146], ["O", 0.8072, 0.8275, 0.2534], ["O", 0.6987, 0.714, 0.9818], ["O", 0.5853, 0.0455, 0.7965], ["O", 0.2517, 0.4216, 0.1593], ["O", 0.0558, 0.5623, 0.4079], ["O", 0.7446, 0.9316, 0.591], ["B", 0.7844, 0.5185, 0.5314], ["La", 0.0348, 0.3149, 0.8804], ["O", 0.6192, 0.9414, 0.9565], ["B", 0.4772, 0.7076, 0.462], ["B", 0.3025, 0.6214, 0.4], ["La", 0.4258, 0.024, 0.9776], ["La", 0.569, 0.8867, 0.6774], ["B", 0.4448, 0.8849, 0.4092], ["O", 0.0099, 0.6172, 0.1371], ["La", 0.8762, 0.5885, 0.9858], ["O", 0.6925, 0.1019, 0.5184], ["B", 0.0692, 0.9193, 0.5178], ["B", 0.6336, 0.6278, 0.5827], ["O", 0.8594, 0.8669, 0.8189], ["O", 0.2652, 0.1445, 0.5756], ["O", 0.4563, 0.4195, 0.0309], ["B", 0.3555, 0.0959, 0.593], ["B", 0.7948, 0.101, 0.0193], ["O", 0.6796, 0.2447, 0.3741], ["B", 0.0304, 0.8783, 0.0255], ["O", 0.0764, 0.5173, 0.9764], ["N", 0.7532, 0.3033, 0.1372], ["N", 0.4115, 0.8166, 0.0337], ["B", 0.924, 0.877, 0.906], ["O", 0.6851, 0.7175, 0.6211], ["B", 0.4146, 0.9916, 0.2183], ["N", 0.2021, 0.9636, 0.7614], ["O", 0.0366, 0.3752, 0.7032], ["B", 0.8867, 0.5547, 0.7146], ["B", 0.1272, 0.5126, 0.3356], ["B", 0.2926, 0.2198, 0.9047], ["B", 0.7228, 0.442, 0.7978], ["B", 0.635, 0.7326, 0.8987], ["B", 0.6742, 0.2099, 0.482], ["N", 0.4156, 0.5409, 0.1962], ["O", 0.0874, 0.4227, 0.2719], ["B", 0.2839, 0.6687, 0.7892], ["B", 0.7393, 0.9991, 0.5015], ["B", 0.3252, 0.3775, 0.5648], ["O", 0.1012, 0.2966, 0.1152], ["O", 0.8776, 0.381, 0.9921], ["O", 0.8568, 0.7877, 0.4391], ["O", 0.2347, 0.3174, 0.8836], ["N", 0.8136, 0.5047, 0.7939], ["O", 0.886, 0.1854, 0.0441], ["O", 0.6799, 0.5189, 0.5889], ["N", 0.6065, 0.4667, 0.1634], ["O", 0.9927, 0.9636, 0.9517], ["N", 0.5871, 0.6622, 0.2397], ["O", 0.769, 0.5895, 0.1627], ["O", 0.5337, 0.6229, 0.521], ["O", 0.9571, 0.7907, 0.9869], ["La", 0.8209, 0.1476, 0.2638], ["B", 0.8394, 0.2943, 0.0523], ["N", 0.7385, 0.1123, 0.9173], ["La", 0.142, 0.1034, 0.1424], ["La", 0.2939, 0.4913, 0.9552], ["La", 0.0874, 0.2419, 0.572], ["O", 0.452, 0.0558, 0.6127], ["O", 0.9643, 0.6315, 0.7448], ["La", 0.8966, 0.6362, 0.3069], ["La", 0.5473, 0.2291, 0.7352], ["O", 0.6411, 0.2846, 0.5623], ["O", 0.2374, 0.7625, 0.7398], ["O", 0.4195, 0.312, 0.3419], ["O", 0.7811, 0.5054, 0.4209], ["O", 0.7771, 0.0304, 0.1096], ["O", 0.3551, 0.6817, 0.882], ["O", 0.2663, 0.6425, 0.5021], ["O", 0.2011, 0.6391, 0.0718], ["O", 0.5135, 0.0161, 0.1669], ["B", 0.0079, 0.0879, 0.3948], ["B", 0.1428, 0.3763, 0.1815], ["O", 0.7724, 0.9682, 0.3928], ["N", 0.2195, 0.3907, 0.5382], ["La", 0.6482, 0.8639, 0.1337], ["N", 0.4853, 0.8222, 0.494], ["B", 0.6568, 0.0322, 0.8923], ["O", 0.3969, 0.1995, 0.8582], ["B", 0.1405, 0.0519, 0.7638], ["B", 0.2662, 0.8692, 0.7762], ["B", 0.0965, 0.592, 0.0646], ["B", 0.4878, 0.4706, 0.1232], ["N", 0.4136, 0.6646, 0.3638], ["O", 0.8788, 0.5431, 0.5945], ["O", 0.4305, 0.3643, 0.588], ["O", 0.247, 0.1999, 0.294], ["B", 0.3848, 0.7877, 0.9253], ["La", 0.8808, 0.7918, 0.639], ["O", 0.2543, 0.5641, 0.764], ["B", 0.3324, 0.2564, 0.3193], ["B", 0.6569, 0.5812, 0.1897], ["La", 0.5691, 0.4136, 0.4351]]}, "structure_after_r2scan": {"lattice_angstrom": [[11.84, 0.163, 0.079], [0.163, 12.254, -0.103], [0.079, -0.103, 11.634]], "sites_fractional": [["B", 0.8077, 0.8693, 0.3641], ["O", 0.6084, 0.3916, 0.8211], ["B", 0.6863, 0.3824, 0.1542], ["O", 0.1191, 0.8701, 0.1245], ["O", 0.0077, 0.0549, 0.2788], ["O", 0.3202, 0.9886, 0.1534], ["O", 0.2585, 0.1476, 0.9758], ["B", 0.4472, 0.6071, 0.2751], ["O", 0.0503, 0.842, 0.5823], ["B", 0.2851, 0.4814, 0.2338], ["N", 0.4476, 0.9037, 0.2874], ["La", 0.0985, 0.5356, 0.6169], ["N", 0.0688, 0.0264, 0.482], ["N", 0.2189, 0.5303, 0.3243], ["La", 0.2877, 0.7805, 0.1738], ["O", 0.9649, 0.1872, 0.4207], ["O", 0.3975, 0.8452, 0.821], ["O", 0.1043, 0.1332, 0.7705], ["O", 0.6995, 0.8073, 0.7875], ["O", 0.7792, 0.8345, 0.2581], ["O", 0.7211, 0.7386, 0.978], ["O", 0.5714, 0.0109, 0.8214], ["O", 0.2378, 0.4031, 0.1612], ["O", 0.0288, 0.5476, 0.411], ["O", 0.7288, 0.9411, 0.5895], ["B", 0.763, 0.5279, 0.5277], ["La", 0.0464, 0.3265, 0.8934], ["O", 0.6893, 0.9234, 0.9567], ["B", 0.4338, 0.7029, 0.4649], ["B", 0.2698, 0.6064, 0.4061], ["La", 0.4085, 0.0138, 0.9543], ["La", 0.557, 0.879, 0.6639], ["B", 0.4416, 0.8677, 0.3916], ["O", 0.0065, 0.6217, 0.1351], ["La", 0.8752, 0.6097, 0.9727], ["O", 0.7372, 0.1225, 0.5386], ["B", 0.0626, 0.9303, 0.5294], ["B", 0.6013, 0.631, 0.5661], ["O", 0.9201, 0.9101, 0.8031], ["O", 0.2837, 0.1435, 0.576], ["O", 0.4579, 0.3952, 0.0464], ["B", 0.3813, 0.1085, 0.5928], ["B", 0.8024, 0.1382, 0.9833], ["O", 0.6824, 0.2427, 0.3837], ["B", 0.0519, 0.8766, 0.036], ["O", 0.0909, 0.5113, 0.982], ["N", 0.7692, 0.3141, 0.1312], ["N", 0.4267, 0.799, 0.0261], ["B", 0.9701, 0.9004, 0.8997], ["O", 0.6572, 0.7212, 0.5831], ["B", 0.4295, 0.9772, 0.1937], ["N", 0.2413, 0.9672, 0.789], ["O", 0.0297, 0.3686, 0.7087], ["B", 0.8501, 0.5655, 0.7207], ["B", 0.1036, 0.4945, 0.3398], ["B", 0.308, 0.2234, 0.9047], ["B", 0.6871, 0.4561, 0.8028], ["B", 0.7054, 0.8207, 0.9019], ["B", 0.6896, 0.2184, 0.4971], ["N", 0.4014, 0.5127, 0.2131], ["O", 0.0658, 0.4095, 0.2703], ["B", 0.2734, 0.6643, 0.7964], ["B", 0.7494, 0.0142, 0.5082], ["B", 0.3102, 0.3764, 0.554], ["O", 0.0883, 0.281, 0.1146], ["O", 0.8818, 0.4205, 0.995], ["O", 0.8611, 0.8006, 0.4368], ["O", 0.2531, 0.3208, 0.8845], ["N", 0.7719, 0.5228, 0.7973], ["O", 0.8677, 0.235, 0.9608], ["O", 0.6532, 0.527, 0.5778], ["N", 0.6024, 0.4553, 0.1848], ["O", 0.0359, 0.9723, 0.9698], ["N", 0.5558, 0.6478, 0.2479], ["O", 0.7449, 0.5999, 0.1662], ["O", 0.4917, 0.6222, 0.526], ["O", 0.9841, 0.805, 0.9728], ["La", 0.8263, 0.1524, 0.2631], ["B", 0.8383, 0.3267, 0.0286], ["N", 0.7167, 0.1183, 0.9014], ["La", 0.1449, 0.092, 0.1382], ["La", 0.306, 0.4869, 0.9617], ["La", 0.0905, 0.228, 0.5778], ["O", 0.4818, 0.0737, 0.6104], ["O", 0.9328, 0.6323, 0.7593], ["La", 0.8836, 0.6397, 0.3073], ["La", 0.5873, 0.2065, 0.7597], ["O", 0.6444, 0.2897, 0.577], ["O", 0.2267, 0.7645, 0.765], ["O", 0.4214, 0.2869, 0.3343], ["O", 0.7699, 0.5122, 0.4148], ["O", 0.8276, 0.0869, 0.0813], ["O", 0.367, 0.6651, 0.8723], ["O", 0.2329, 0.6301, 0.5114], ["O", 0.2058, 0.6324, 0.0822], ["O", 0.5191, 0.0069, 0.1291], ["B", 0.015, 0.0868, 0.3931], ["B", 0.1277, 0.3613, 0.1814], ["O", 0.7807, 0.982, 0.3963], ["N", 0.2018, 0.3791, 0.5341], ["La", 0.6199, 0.819, 0.1413], ["N", 0.4428, 0.8162, 0.4922], ["B", 0.6645, 0.0182, 0.8938], ["O", 0.4116, 0.1934, 0.8566], ["B", 0.1664, 0.048, 0.7801], ["B", 0.281, 0.86, 0.7851], ["B", 0.1002, 0.5878, 0.0706], ["B", 0.4831, 0.4468, 0.1418], ["N", 0.3739, 0.6589, 0.3633], ["O", 0.8524, 0.554, 0.5986], ["O", 0.417, 0.3746, 0.5717], ["O", 0.2432, 0.1863, 0.294], ["B", 0.4032, 0.766, 0.9164], ["La", 0.8612, 0.7998, 0.6492], ["O", 0.2311, 0.5678, 0.7736], ["B", 0.3318, 0.2371, 0.3154], ["B", 0.6386, 0.5734, 0.2008], ["La", 0.5579, 0.4012, 0.4341]]}, "notes_on_the_results": {"known_limit": "Against 12 measured cases on GaN and SiC, ten of this method's conduction edges were within about 0.8 eV, as often high as low. MgO's was about 3 eV too low, and that of an oxide of Al and Ti 1.5 eV too high. So a change in the barrier for electrons between insulators was no better than predicting none. "}, "run_times": ["r²SCAN and HSE06 on the channel's crystal in our DFT code (4 atoms): 11 s on 16 vCPUs (Intel Xeon).", "melt, quench and vibrations of the glass with PET-MAD, 6 runs (118 atoms): 1,949 to 2,752 s each on 4 vCPUs (AMD EPYC).", "r²SCAN relaxation of the glass in our DFT code, 6 runs (118 atoms): 294 to 1,319 s each on 16 vCPUs (AMD EPYC, Intel Xeon).", "levels of the glass in our DFT code, once with HSE06 and twice with dielectric-dependent PBE0, 6 runs (118 atoms): 218 to 695 s each on 16 vCPUs (AMD EPYC, Intel Xeon).", "melt and quench of the insulator on the channel with PET-MAD, 10 runs (304 atoms): 1,348 to 1,981 s each on 16 vCPUs (AMD EPYC).", "r²SCAN relaxation of the stack in our DFT code, 10 runs (394 atoms): 494 to 1,292 s each on 16 vCPUs (AMD EPYC, Intel Xeon)."]}